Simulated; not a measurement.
{"formula": "HfAl3", "space_group": "I4/mmm", "property": "relaxed structure and ground state", "method": {"name": "r²SCAN+D4", "program": "dft", "in_general": "The crystal is relaxed with density functional theory in a plane-wave PAW code, using r²SCAN+D4, with spin. That is r²SCAN, a meta-GGA functional, with the D4 correction for dispersion forces. DFT starts from a learned potential's guess (PET-MAD or PET-OMat) where that lies near the starting structure, and from the starting structure too where the guess goes far. A few collinear magnetic orders are tried wherever a moment survives, and the relaxation keeps the starting symmetry unless such an order lowers it. All this is at 0 K, for perfectly ordered crystals, without zero-point energy, spin–orbit coupling or a Hubbard U. D4 adds an attraction between pairs of atoms, whose strength goes by their elements, their numbers of neighbours and their estimated charges, and a term for triples. For many elements the pairs' strength can change abruptly with the number of neighbours, which put steps of up to 40 meV per atom in the energies of their measured crystals as we scaled the cells. Such steps turned up with Be, Na, Mg, K, Ca, Cr, Mn, Fe, Co, Ni, Rb, Sr, Tc, Ru, Pd, In, Sn, Cs, Ba, Eu, Re, Os, Tl and Pb, though seldom with some of them. Smaller ones, of up to about 7 meV per atom, also turned up with some of the other elements, most often Mo and W."}, "values": {"volume_Å3_per_atom": 16.72, "density_g_per_cm3": 6.44, "formation_energy_eV_per_atom": -0.437, "band_gap_eV": 0.0, "magnetic_order": "none"}, "structure": {"cell": {"a": 3.964, "c": 17.023}, "sites": [["Hf", "4e", 0, 0, 0.1194], ["Al", "4c", 0, 0.5, 0], ["Al", "4d", 0, 0.5, 0.25], ["Al", "4e", 0, 0, 0.3749]], "relaxed_in": "r²SCAN+D4", "starting_structure": "a calculated one from the Materials Project", "before_relaxation": {"space_group": "I4/mmm", "cell": {"a": 3.97, "c": 17.086}, "sites": [["Hf", "4e", 0, 0, 0.1194], ["Al", "4c", 0, 0.5, 0], ["Al", "4d", 0, 0.5, 0.25], ["Al", "4e", 0, 0, 0.3751]]}}, "notes_on_the_results": {"notes": ["Relaxed HfAl₃: space group I4/mmm, 8 atoms in the primitive cell, 16.72 Å³ per atom, 6.44 g/cm³", "Neighbours: Hf has 12 Al (4 at 2.81, 4 at 2.84 and 4 at 2.98 Å) [cuboctahedron]. Al1 has 8 Al (4 at 2.80 and 4 at 2.91 Å) and 4 Hf at 2.84 Å [cuboctahedron]. Al2 has 8 Al (4 at 2.80 and 4 at 2.91 Å) and 4 Hf at 2.98 Å [cuboctahedron]. Al3 has 4 Hf at 2.81 Å and 8 Al at 2.91 Å [cuboctahedron]. The shortest Hf–Hf distance is 3.96 Å.", "Formation energy: −0.437 eV per atom, from hcp Hf (space group P6_3/mmc) and fcc Al (space group Fm-3m).", "Magnetism: no moments survive from a start with parallel spins.", "Band gap (r²SCAN+D4): none, so it is a metal. The density of states at the Fermi level, averaged over about 0.1 eV, is 0.26 per eV per atom."]}, "run_times": {"this_calculation": ["The learned potential PET-MAD, first guess at the structure, which DFT may not use (8 atoms): 7 s on 4 vCPUs (AMD EPYC).", "r²SCAN+D4 single point, 4 runs (8 atoms): from 3 s (243 k-points, light settings) to 6 s (675 k-points) on 4 vCPUs (AMD EPYC), summing to 19 s.", "r²SCAN+D4 relaxation (8 atoms, 400 k-points, 6 steps): 6 s on 16 vCPUs (AMD EPYC).", "r²SCAN+D4 single point with band energies (8 atoms, 400 k-points, bands at 157 k-points): 9 s on 4 vCPUs (AMD EPYC).", "Together these used 3.9 vCPU-minutes."]}}